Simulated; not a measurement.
{"film": "amorphous InGaZnO₄ of low density (5.53 g/cm³)", "defect": "one added O", "series": "Added O atoms in amorphous InGaZnO₄ of low density (5.53 g/cm³), from site to site", "method": "Plane-wave PAW DFT in our DFT code, at the one k-point (¼, ¼, ¼) and at the film's own fixed lattice. r²SCAN found the structures, with the middle of a smooth cutoff at 330 eV in the searches and then at 540 eV. HSE06, DD-PBE0 and HISS are single points at those structures, at 510 eV. DD-PBE0 has 1/ε∞ = 0.292 of exact exchange, by the film's calculated ε∞, and HISS is a double range-separated hybrid. An even number of electrons was relaxed without spin, and then tested for a lower magnetic state in r²SCAN, but in the hybrids only at a peroxide's saddles with a narrow gap. \"HSE06, relaxed\" is no single point, but has each structure converged again in HSE06. At each charge DFT relaxed starting structures about the site. Where a first round of those gave a form of the wanted sort, with an even number of electrons, a learned potential proposed more. The lowest form of that sort was taken, which needn't be the lowest in the cell. Where hops were searched, it then settled, step by step, into any lower minimum that it reaches with its charge kept, either over less than 0.2 eV or, if that minimum is no hop away, by a way no higher than its lowest hop. The film wasn't annealed about it. At −2 the added O is an oxide ion like the rest, and is taken to be the one that is left over when all O are matched to the perfect film's sites by the least movement. At 0 two O are bonded, as a peroxide. The first starts lay within about 3.5 Å of the chosen O, and were followed wherever they relaxed to. The charge −1, which has one hole within 4.2 Å of the added O, was searched from their forms. A single hole counts as trapped if two atoms have at least 0.45 of its spin in r²SCAN, by Hirshfeld's moments. r²SCAN tends to spread a hole, and to distort the film too little about it. It may find none where a hybrid would, and the hybrids' single points may bind one too weakly. That, or a missed form, would make the correlation energy U too low. So a hole was also relaxed in HSE06 directly, with the metals pushed back from one O near the defect, and the spin set there. It began from r²SCAN's lowest minimum, or from the form with no hole, and r²SCAN's starts may include its result. In \"HSE06, relaxed\", levels and comparisons between sites take the lower of the two forms, unless that hole went over 4.2 Å away. Where it's over 0.1 eV the lower, those comparisons leave out the other methods' values that involve this charge, as a film's means always do. They leave out those values in every method where HSE06's hole didn't stay at the defect, and r²SCAN's lies over 0.2 eV above one that spread or went elsewhere. A formation energy has the Fermi level at the same method's conduction edge, counts O from ½O₂ at rest, and has Kumagai and Oba's correction for a charge's images. A level (q/q′) is the Fermi level at which those charges' lowest forms tie. Unless they say otherwise, levels are counted from the same method's conduction edge in the perfect cell, with its atoms at rest, so a positive one is in the band. The valence edge is that cell's highest filled level, and a level under it means that the holes would rather be in the band. Two charges' forms may lie at different places, and what is calculated from both then includes the energy of that move. The edges are from a 2×2×2 mesh through Γ. Electrons that spread over more than a quarter of the atoms are the band's, and give no value. Atoms' charges and spins, lengths and harmonic wavenumbers are r²SCAN's, the last with all but the defect's own atoms held. A free energy adds the ideal gases, those atoms' modes and an O₂'s spin states, less the chosen O's three modes for each O of the film that those atoms include or replace, and no other change in the film's vibrations or edges. To see whether the glass itself had relaxed, each of r²SCAN's forms was undone and relaxed, which can miss a gain. A form one hop away wasn't, and may include one. It's the end of a hop that was recorded, and others may end lower. In, Ga and Zn count as bonded to O, F or N within 2.65, 2.35 and 2.5 Å, and to Cl within 0.35 more. Two anions are bonded within 2.1 Å, or 2.3 with Cl. A metal's count of O leaves out an added O₂. Its bond to O is broken or made if it passes that length by 0.15 Å on both sides. Coordinates are in Å from the middle of the defect's anions, or from the O that has most of a lone hole, as are a form's distances to the chosen site and to other forms. The film's change leaves out any atom that is added or taken out, with its bonds.", "film's_making": "The film is modelled by 8 cubic, periodic and stoichiometric cells of 168 atoms, with no surface and no hydrogen of their own. A learned potential cooled each from a melt, at 10 K/ps from 1,900 to 700 K, in a swollen box that it then released, which left it less dense, with wider voids. r²SCAN relaxed the cells to zero pressure, though a cube keeps a shear stress of about 1 GPa, and aged them: it put a vacancy (neutral, and +2) or a proton at each O, or a hydride beside each metal atom, relaxed, undid that and relaxed again, and kept any form that was over 0.04 eV lower with no O–O or metal–metal bond. A wider search can still find lower ones. A sputtered or ALD film isn't made so, and its structure may differ.", "known_errors": "At 30 sites of ten such defects in three compositions, r²SCAN's search was repeated with up to twice the starts and other random shakes. Of their 55 forms, 51 kept their energy within 0.05 eV. The other four differed by 0.3 to 0.5 eV (20 to 35% of r²SCAN's mean gap), two each way, so a search can miss a lower form. In cells four times as large, relaxed again in r²SCAN at the lower cutoff and with no new search, 55 formation energies moved by 0.13 eV, and 39 levels by 0.12 (root mean squares; both about 9% of that gap). Those of charged added O, of two holes and of two trapped electrons moved by up to 0.5. At the same structures, 16 r²SCAN levels differed in VASP by 0.04 eV, and 47 formation energies by 0.08 (root mean squares; 3 and 6% of that gap). From each method's conduction edge, 27 two-electron levels of added O, and of N, F or Cl in an O's place, lay on average 0.60 eV higher in r²SCAN than in the RPA with G₀W₀'s edge, and 0.42 higher in HSE06 (20 and 14% of G₀W₀'s gap). DD-PBE0's and HISS's differed from the RPA's by 2 and 4% of it (root mean squares).", "lab_check": "No energy or level of this defect in an amorphous film was compared with a measurement, so those and their trends with composition are unchecked. We found no sound measured energy of a peroxide of In, Ga or Zn. In crystals, the enthalpies of making Li₂O₂, SrO₂ and BaO₂ from their metals' oxides and O₂ were compared with measured ones, at 298 K and with r²SCAN's harmonic modes. HSE06's were too high by 0.29 eV for each added O (a root mean square; 49% of their size), which misses our bar of 0.2 eV, DD-PBE0's by 49%, HISS's by 41% and r²SCAN's by 27%. HSE06's changes between metals were off by 17% of the measured changes, within our bar of 50%. HSE06's gap of amorphous InGaZnO₄ is 21% under measured ones, and DD-PBE0's and HISS's are 8 to 9% over.", "cell": {"atoms": "In24 Ga24 Zn24 O96", "side_Å": 13.14, "film's_density_g/cm³": 5.53}, "site": "cell 7, site 152, an O that was chosen at random, apart from its cell's others", "cell's_gap_eV": {"r²SCAN": 1.52, "HSE06": 2.67, "DD-PBE0": 3.78, "HISS": 3.57, "HSE06, relaxed": 2.71}, "calculated_static_permittivity_in_the_correction": 11.0, "charges": [{"charge": "0", "starting_structures": "39", "it_is": "a peroxide ion", "bonds": ["O–O at 1.485 Å"], "its_anions": [{"atom": "O", "its_metals_(and_how_many_O_each_has)": "Zn at 1.98 Å (4 O), In at 2.17 Å (5 O)", "Bader_charge_e": -0.72}, {"atom": "O", "its_metals_(and_how_many_O_each_has)": "Ga at 1.99 Å (5 O), Zn at 2.05 Å (4 O), In at 2.57 Å (6 O)", "Bader_charge_e": -0.74}], "from_the_chosen_site_Å": 3.34, "film's_change": {"furthest_move": "O by 0.66 Å", "move_over_0.5_Å": "1 O", "bonds_broken": "1 Zn–O"}, "atoms_within_3.5_Å_xyz": "O -0.53 0.47 -0.22; O 0.53 -0.47 0.22; Zn 0.59 -1.40 -1.61; Zn 0.32 2.24 0.06; In -2.34 -0.66 0.21; Ga 2.05 0.16 1.35; O 2.13 1.78 0.19; O -1.59 -1.84 1.68; In 0.25 -2.79 1.29; O -0.04 -0.25 -3.13; O 0.01 -3.03 -0.82; O 1.88 -1.66 1.93; O 2.46 -0.96 -1.89; O 1.47 1.03 2.86; Zn -1.73 0.85 -2.80; O -1.01 3.06 1.29", "its_own_atoms'_wavenumbers_cm⁻¹": [881, 530, 452, 303, 256, 207], "formation_energy_eV": {"r²SCAN": 0.81, "HSE06": 1.01, "DD-PBE0": 1.0, "HISS": 0.95, "HSE06, relaxed": 1.01}, "to_add_for_a_free_energy_eV": {"against": "0.2 bar of O₂"}}, {"charge": "−1", "starting_structures": "15, of which 5 spread the hole over many atoms and 1 trapped their charge on other atoms", "its_anions": [{"atom": "O", "its_metals_(and_how_many_O_each_has)": "Ga at 1.92 Å (5 O), Zn at 2.04 Å (5 O), Zn at 2.05 Å (4 O), In at 2.28 Å (5 O)", "Bader_charge_e": -1.22, "spin": 0.19}], "atoms_with_at_least_0.1_of_the_hole's_spin": [{"atom": "O", "its_metals_(and_how_many_O_each_has)": "Zn at 1.86 Å (4 O), Zn at 1.91 Å (5 O), In at 2.09 Å (5 O)", "Bader_charge_e": -1.1, "spin": 0.28, "is_the_defect's_own_atom": false}, {"atom": "O", "its_metals_(and_how_many_O_each_has)": "Ga at 1.92 Å (5 O), Zn at 2.04 Å (5 O), Zn at 2.05 Å (4 O), In at 2.28 Å (5 O)", "Bader_charge_e": -1.22, "spin": 0.19, "from_the_first_Å": 2.5, "is_the_defect's_own_atom": true}, {"atom": "O", "its_metals_(and_how_many_O_each_has)": "Ga at 1.87 Å (5 O), Zn at 2.03 Å (4 O), In at 2.06 Å (5 O)", "Bader_charge_e": -1.24, "spin": 0.15, "from_the_first_Å": 2.75, "is_the_defect's_own_atom": false}, {"atom": "Zn", "Bader_charge_e": 1.41, "spin": 0.1, "from_the_first_Å": 1.91, "is_the_defect's_own_atom": false}], "from_the_chosen_site_Å": 3.51, "film's_change": {"furthest_move": "O by 1.09 Å", "move_over_0.5_Å": "2 O", "bonds_broken": "1 In–O and 1 Zn–O"}, "atoms_within_3.5_Å_xyz": "O 0.00 0.00 0.00; Ga 1.53 0.28 1.13; Zn -0.15 1.94 -0.59; Zn 0.22 -1.15 -1.68; In -2.26 -0.35 0.05; O -1.78 1.21 -1.26; O 1.70 1.96 -0.13; O 1.45 -1.54 1.71; O -1.86 -1.66 1.56; O -0.31 -2.85 -0.94; In -0.13 -2.79 1.17; O 2.13 -0.84 -2.00; O 1.06 1.15 2.69; O -0.28 -0.27 -3.35; O -1.35 2.94 1.03; O 3.38 0.20 0.71", "formation_energy_eV": {"r²SCAN": 0.09, "HSE06": 0.65, "DD-PBE0": 0.26, "HISS": 0.4, "HSE06, relaxed": 0.43}, "of_which_the_images'_correction_in_r²SCAN_eV": 0.12, "the_hole_as_it_relaxed_in_HSE06_directly,_with_that_method's_lengths_and_spins": {"its_anions": [{"atom": "O", "its_metals_(and_how_many_O_each_has)": "Ga at 1.89 Å (5 O), Zn at 2.06 Å (5 O), In at 2.32 Å (6 O)", "spin": 0.59}], "atoms_with_at_least_0.1_of_the_hole's_spin": [{"atom": "O", "its_metals_(and_how_many_O_each_has)": "Ga at 1.89 Å (5 O), Zn at 2.06 Å (5 O), In at 2.32 Å (6 O)", "spin": 0.59, "is_the_defect's_own_atom": true}, {"atom": "O", "its_metals_(and_how_many_O_each_has)": "Zn at 1.94 Å (4 O), Zn at 2.03 Å (5 O), In at 2.10 Å (5 O), Zn at 2.18 Å (5 O)", "spin": 0.24, "from_the_first_Å": 2.24, "is_the_defect's_own_atom": false}, {"atom": "O", "its_metals_(and_how_many_O_each_has)": "Ga at 1.86 Å (4 O), Ga at 1.96 Å (5 O), In at 2.10 Å (6 O)", "spin": 0.1, "from_the_first_Å": 2.35, "is_the_defect's_own_atom": false}], "from_the_chosen_site_Å": 3.82, "from_the_other_charges'_forms_Å": {"0": 0.9, "−2": 0.3}, "film's_change": {"furthest_move": "O by 0.39 Å"}, "formation_energy_eV": {"HSE06, relaxed": 0.42}}}, {"charge": "−2", "starting_structures": "39", "it_is": "an oxide ion", "its_anions": [{"atom": "O", "its_metals_(and_how_many_O_each_has)": "Ga at 1.91 Å (5 O), Zn at 2.13 Å (5 O), In at 2.21 Å (6 O), In at 2.23 Å (5 O)", "Bader_charge_e": -1.32}], "from_the_chosen_site_Å": 3.96, "film's_change": {"furthest_move": "Ga by 0.93 Å", "move_over_0.5_Å": "1 Ga and 4 O", "bonds_broken": "1 In–O and 1 Ga–O", "bonds_made": "1 Ga–O"}, "atoms_within_3.5_Å_xyz": "O 0.00 0.00 0.00; Ga 1.63 0.68 0.74; Zn 0.08 -0.44 -2.09; In 0.16 -2.12 0.60; In -2.21 -0.01 -0.32; O 1.77 -1.11 1.40; O -1.34 1.24 -1.78; Zn -0.16 2.52 -1.02; O -0.24 -2.34 -1.49; O -2.07 -1.54 1.13; O 1.67 2.28 -0.52; O 1.18 1.60 2.27; O 2.08 -0.33 -2.39", "its_own_atoms'_wavenumbers_cm⁻¹": [573, 429, 296], "formation_energy_eV": {"r²SCAN": -0.73, "HSE06": -0.86, "DD-PBE0": -1.8, "HISS": -1.72, "HSE06, relaxed": -0.92}, "of_which_the_images'_correction_in_r²SCAN_eV": 0.43, "to_add_for_a_free_energy_eV": {"against": "0.2 bar of O₂", "100 °C": 0.39}}], "between_the_charges'_forms_in_r²SCAN_Å": {"0 and −1": 0.5, "0 and −2": 0.9, "−1 and −2": 0.6}, "levels_from_the_conduction_edge_eV": {"(0/−2)": {"r²SCAN": -0.77, "HSE06": -0.93, "DD-PBE0": -1.4, "HISS": -1.33, "HSE06, relaxed": -0.96}, "(0/−1)": {"r²SCAN": -0.72, "HSE06": -0.36, "DD-PBE0": -0.74, "HISS": -0.54, "HSE06, relaxed": -0.59}, "(−1/−2)": {"r²SCAN": -0.81, "HSE06": -1.51, "DD-PBE0": -2.06, "HISS": -2.12, "HSE06, relaxed": -1.34}}, "those_levels_over_the_valence_edge_eV": {"(0/−2)": {"r²SCAN": 0.76, "HSE06": 1.73, "DD-PBE0": 2.38, "HISS": 2.24, "HSE06, relaxed": 1.74}, "(0/−1)": {"r²SCAN": 0.8, "HSE06": 2.31, "DD-PBE0": 3.04, "HISS": 3.03, "HSE06, relaxed": 2.12}, "(−1/−2)": {"r²SCAN": 0.71, "HSE06": 1.16, "DD-PBE0": 1.72, "HISS": 1.45, "HSE06, relaxed": 1.36}}, "correlation_energy_U,_the_second_electron's_level_less_the_first's_eV": {"r²SCAN": -0.09, "HSE06": -1.14, "DD-PBE0": -1.32, "HISS": -1.58, "HSE06, relaxed": -0.75}, "stablest_of_these_charges_at_the_conduction_edge,_before_any_hop": {"r²SCAN": "−2", "HSE06": "−2", "DD-PBE0": "−2", "HISS": "−2", "HSE06, relaxed": "−2"}, "those_methods_agree_on_it": true, "notes": ["At charge −2, this is the form into which it settled while its hops were searched, 0.03 eV under the first search's lowest in r²SCAN."], "note_on_the_runs": "A run of rough relaxations has up to four, with the time of all and the steps of the longest.", "run_times": ["rough r²SCAN relaxations of a search, in our DFT code, 42 runs (168 to 169 atoms): 116 to 2,675 s each on 4 vCPUs (AMD EPYC, Intel Xeon).", "relaxations with a learned potential, and not DFT, 2 runs (169 atoms): 7 to 8 s each on one shared H100.", "r²SCAN relaxation and single point, in our DFT code, 6 runs (168 to 169 atoms): 217 to 758 s each on 8 vCPUs (AMD EPYC, AMD EPYC 9755, Intel Xeon).", "single points in HSE06, DD-PBE0, HISS, with the search for lower states, in our DFT code, 5 runs (169 atoms): 41 to 215 s each on one H100.", "HSE06 relaxation and single point, in our DFT code, 7 runs (169 atoms): 26 to 88 s each on one H100.", "r²SCAN force constants by finite differences, in our DFT code, 4 runs (168 to 169 atoms): 232 to 1,038 s each on 8 vCPUs (AMD EPYC, AMD EPYC 9755, Intel Xeon).", "the molecule O₂ in each method, in our DFT code (2 atoms): 229 s on 8 vCPUs (AMD EPYC).", "rough r²SCAN relaxations of a search, in our DFT code (168 atoms): 57 s on 8 vCPUs (AMD EPYC).", "single points in HSE06, DD-PBE0, HISS, with the search for lower states, in our DFT code (168 atoms): 45 s on one H200.", "HSE06 relaxation and single point, in our DFT code (168 atoms): 27 s on one H200.", "single points in r²SCAN, HSE06, DD-PBE0, HISS, with the search for lower states, in our DFT code (168 atoms): 142 s on one H200.", "single points in HSE06, with the search for lower states, in our DFT code (168 atoms): 36 s on one H200."]}